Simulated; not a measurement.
{"formula": "Ba8PdN2", "space_group": "C2/m", "property": "electric field gradients and quadrupole couplings", "method": {"name": "r²SCAN+rVV10", "program": "dft", "known_error": "In our tests on 74 crystals, none a known magnet or with a U, 83 quadrupole couplings lay typically 10% from the measured ones, but small ones can be far off, and in four salts with nearly degenerate d orbitals Fe's Mössbauer splittings were mostly 1.6 to 3 times too large."}, "notes": ["The gradients are for atoms at rest. Vzz is the tensor's principal value of largest size. A coupling is the size of eQVzz/h, for the isotope's tabulated quadrupole moment Q (Stone, IAEA, INDC(NDS)-0833, 2021). A site's number counts its element's sites in the structure's order.", "The gradients are those of the magnetic state, whose order, uneven filling of the orbitals or slight distortion can give a site a gradient or an asymmetry that the structure's symmetry forbids. Where it makes a site's atoms differ, the largest is given. An NQR line leaves out the hyperfine field of that order, which would split it.", "The remaining notes are on the crystal's structure and ground state.", "r²SCAN+rVV10 can give a metal moments that are too large, or that the real one lacks, and can choose the wrong order."], "caution": "Some of these results are doubtful; see the notes after them.", "structure": {"cell": {"a": 14.414, "b": 10.537, "c": 7.31, "beta": 89.63}, "sites": [["Ba", "4i", 0.1735, 0, 0.2907], ["Ba", "4i", 0.3605, 0, 0.7289], ["Ba", "8j", 0.1141, 0.1879, 0.7595], ["Pd", "2a", 0, 0, 0], ["N", "4i", 0.1988, 0, 0.6285]], "relaxed_in": "r²SCAN+rVV10", "starting_structure": "a calculated one from the Alexandria database"}, "values": {"sites": {"Ba1": {"Vzz_1e21_V_per_m2": -19.8, "asymmetry": 0.13, "isotope": "137Ba", "quadrupole_coupling_size_MHz": 113, "highest_NQR_line_MHz": 56.5}, "Ba2": {"Vzz_1e21_V_per_m2": -17.0, "asymmetry": 0.12, "isotope": "137Ba", "quadrupole_coupling_size_MHz": 96.8, "highest_NQR_line_MHz": 48.5}, "Ba3": {"Vzz_1e21_V_per_m2": -13.6, "asymmetry": 0.11, "isotope": "137Ba", "quadrupole_coupling_size_MHz": 77.4, "highest_NQR_line_MHz": 38.8}, "Pd": {"Vzz_1e21_V_per_m2": null}, "N": {"Vzz_1e21_V_per_m2": -0.69, "asymmetry": 0.75, "Vzz_axis": "towards a neighbouring Ba", "isotope": "14N", "quadrupole_coupling_size_MHz": 0.34, "highest_NQR_line_MHz": 0.319}}}, "ground_state": {"method": "r²SCAN+rVV10", "program": "dft", "energy_above_hull_meV_per_atom": 51, "magnetic_order": "ferromagnetic", "kind_of_order_is_decided_in_this_method": false}, "notes_on_the_results": {"notes": ["In 10²¹ V/m², Vzz comes out as −4.56 (asymmetry 0.72) at Pd. That isn't given as a value, since it's what is left of large parts that cancel, on which our codes have disagreed.", "By Löwdin's projections, N's p orbital along the axis of Vzz holds 1.39 electrons, and the two across it 1.37 each on average. These counts move charge from anions to cations, so they compare only between sites with like neighbours, and to about 0.03 electron. In our tests an imbalance of under 0.2 electron followed the gradient poorly.", "At Ba1, Ba2 and Ba3, a coarser mesh of k-points may change the gradient by up to a quarter, or by 0.04 × 10²¹ V/m² where it is small.", "The remaining notes are on the crystal's structure and ground state.", "The magnetic order is undecided, since no order with opposed spins was tried."]}, "run_times": {"this_property": ["r²SCAN+rVV10 single point with electric field gradients, 2 runs (11 atoms, spin-polarised): 11 min (180 k-points) and 49 min (360 k-points) on 16 vCPUs (AMD EPYC).", "r²SCAN+rVV10 single point (11 atoms, 180 k-points, spin-polarised): 7.3 min on 16 vCPUs (AMD EPYC).", "Together these used 18 vCPU-hours."]}}